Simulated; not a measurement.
{"title": "A matched pair for the selective deposition of Ru: Ru(tmm)(CO)₃, with no inhibitor, on Ru(0001) and on aminated cristobalite", "precursor": "Ru(tmm)(CO)₃ [tricarbonyl(trimethylenemethane)ruthenium]", "co-reactant": "H₂ [hydrogen]", "series": ["Selective deposition: each precursor, with no inhibitor, on two surfaces. The first is bare Ru(0001), and the second is α-cristobalite SiO₂(101) with 4.9 NH₂ per nm²", "Selective deposition: Ru(tmm)(CO)₃ [tricarbonyl(trimethylenemethane)ruthenium], with no inhibitor, on two surfaces. The first is bare Ru(0001), and the second is each member in turn"], "method": "Plane-wave PAW DFT, on periodic slabs. Learned potentials quenched any glass and proposed the poses and paths, and r²SCAN+rVV10 refined the lowest, so it gives the structures, bond lengths and charges. The other functionals' energies are single points on those structures, with hybrids only where the slab has a gap. A lower pose or path may exist, and only a few sorts of first reaction were searched.", "known_errors": "Such calculations failed our test of whether they predict a measured selectivity. A kinetic rule, which we fixed beforehand, turned their energies into a call of growth on one surface, on the other, or with no selectivity. It was right for 22 of 50 published cases (44%), where always saying “no selectivity” is right for 25. Of the 25 selective cases it got 6 and had 3 backwards, and it called 9 of the other 25 selective. Where all the functionals agreed it was right for 19 of 38. On 24 further cases it got 11, as does that same guess. This tests the slabs, the energies and that rule together, and says nothing of any one energy's accuracy. The simpler comparisons of rates that are given here weren't tested themselves, and neither they nor the methods' agreement should be read as a forecast of whether or where a film grows. Each surface is one small, ideal patch, which is taken to stay as it is. A rate is that of the most reactive site that was found, however scarce, so a face with few such sites can seem as reactive as one with many. Steps, grain boundaries, dirt, later reactions, the precursor's decomposition in the gas and the growth of nuclei are left out, so a ratio of first steps' rates isn't a film's selectivity. This method's transition states missed our check against measurements: r²SCAN+rVV10 put 18 of 19, mostly of small molecules on silicon and metals, lower against the gas than experiments do, and was off by 0.38 eV on average (76% of their mean size, or 3.7 decades in a rate at 250 °C), and rev-vdW-DF2 by 0.30 eV (59%). A second check judged r²SCAN+rVV10's mean errors by pass marks that we fixed beforehand. Its measurements are mostly of small molecules, and its desorptions mostly of weakly bound ones, near 200 K. The 55 free-energy barriers to desorption from metals were 22% off, mostly too high, which passes, but is no better than guessing one value for all (rev-vdW-DF2 was 30% off, mostly too low, and misses). Without Au and Ag r²SCAN+rVV10's error is 32%, which would miss. The 31 on bare oxides and graphite were 18% off, which passes (rev-vdW-DF2 was 29% off, and misses). The 20 prefactors of desorption were 1.5 decades off, mostly too high, which only just passes, but is no better than guessing one value for all. The 16 free-energy barriers to a first reaction on metals were 26% off, mostly too low, which misses (rev-vdW-DF2 was 26% off, mostly too low, and misses). The 14 free-energy barriers to a layer's decomposition on metals were 51% off, mostly too high, which misses, and is no better than guessing one value for all (rev-vdW-DF2 was 50% off, and misses). The worst was four times too high, in a perfect layer that left its fragments no free site, and 3 more layers gave no value. The 10 chances that a precursor reacts at a collision were 4.2 decades off, too high in 8, which misses, and is no better than guessing one value for all (rev-vdW-DF2 was 4.0 decades off, too high in 8, and misses). About half of those references are our estimates from the dose that saturates a face, whereas the calculation is for its best site. The 12 chances that H₂ or CH₄ reacts at a collision with a metal were 1.6 decades off, too high in 12, which passes (rev-vdW-DF2 was 1.0 decades off, too high in 10, and passes). The 43 full layers' densities were 27% off, which misses. On metals the outcome was right for 42 of 43 molecules that react on heating, and 18 of 27 that leave whole, which misses. Another 5 of its slowest cases hadn't ended. No rate was checked for a precursor of Mo, Ru or Hf, on a native oxide, or for any precursor on a layer. The aminated cristobalite slab isn't in its lowest form. The values here count from the slab as it was prepared, unless they say otherwise. We didn't test whether a state has taken a lower form.", "definitions": "Energies are electronic ones, in eV, with no zero-point term. A binding energy, a top and a reaction energy count from the surface and the molecule apart, and are negative where they lie lower. A reaction's top is its highest saddle, or what stands in for one, and its products may lie higher still. Its barrier is that top above the whole molecule's bound state, as it's given. No barrier was searched between that state and the gas or a path's start, so the desorption barrier is taken as the binding's size. A reaction's values are those of the site where its path was followed, and its product may lie lower at another. A table of the fastest reaction's rates takes each method's own fastest at each temperature. A star marks what is bound to the surface, and ·H a molecule or ligand that has taken up a hydrogen.", "rates": {"about": "Rates are by transition-state theory, from each named method's energies on r²SCAN+rVV10's structures, with a value for each temperature. The spread is the range of the methods' logarithms. rev-vdW-DF2 and optB88-vdW are close kin, so their agreement shows little. Gases are ideal, with their translation, rigid rotation, symmetry number and spin. Calculated vibrations are r²SCAN+rVV10's harmonic ones, of the whole molecule and of the surface's light atoms that it engages. A small imaginary one counts as real, and any under 50 cm⁻¹ is raised to that. Estimated vibrations come from a rule of ours, which turns a gas's rigid motions into soft vibrations and is fitted to calculated ones, so their prefactors are only typical ones. On 919 calculated states, most of them outside that fit, it misses the free energy's thermal part by 12% on average (about 13-fold in a rate at 280 °C), and by far more with bulky ligands, so it's shifted to match a like calculated state where there is one. Every site is taken to cover 0.2 nm², to match the calculated one, to ignore its neighbours and to trap each molecule that strikes it while it's empty. Desorption follows from that by detailed balance. “At once” marks a constant over kT/h, about 10¹³ s⁻¹, where this theory fails and no spread is given. A reaction's rate is how fast an unreacted site is converted for good, if that were its only reaction. A product can fall back until its by-product leaves, or until a further step uses it up, which is assumed to take a second. Only the time that a site spends unreacted is counted, so a rate can exceed that step's. An H atom that splits off an arriving molecule on a metal is assumed not to return. The rate includes the wait for a molecule, so it can't exceed the collisions, and methods that all reach that limit may still differ on the barrier. Tunnelling, other conformers and a weakly bound molecule's free gliding are left out, so the spread isn't the whole error. These are single steps on an ideal face, and not rates of growth.", "celsius": [150, 250, 350], "pressures_Pa": {"precursor": 10, "co-reactant": 100}}, "surfaces": {"Ru(0001)": {"is": "bare Ru(0001)", "work_function_eV": {"r²SCAN+rVV10": 5.15}}, "aminated cristobalite": {"is": "α-cristobalite SiO₂(101) with 4.9 NH₂ per nm²", "note": "Its top sheet keeps the crystal's tilts. In r²SCAN+rVV10 another pattern of tilts is lower, by 9 meV for each NH₂.", "slab's_band_edges_from_the_vacuum_eV": {"r²SCAN+rVV10": {"highest_filled": -5.94, "lowest_empty": -0.5}, "HSE06-D3(BJ)": {"highest_filled": -6.7, "lowest_empty": -0.61}}}}, "precursor_on_the_clean_surfaces": {"Ru(0001)": {"cell": "1.01 nm², 64 atoms before the gas, 3×3 k-points and 540 eV", "doubts": ["Some of these results are doubtful; see the notes after them."], "whole_molecule": {"held_by": "10 bonds between its C and the face's Ru, 3 bonds between its Ru and the face's Ru and 1 bond between its O and the face's Ru", "shortest_distances_Å": {"its C to the face's Ru": 2.0, "its Ru to the face's Ru": 2.66, "its O to the face's Ru": 2.19}, "its_most_stretched_bond": "Ru–C, by 61%", "bader_charge_of_the_bound_molecule_e": -1.39, "binding_energy_eV": {"r²SCAN+rVV10": -4.17, "rev-vdW-DF2": -3.54, "optB88-vdW": -3.2, "spread": "0.97 eV (23%)"}, "vibrations": "calculated", "desorption": {"log10_prefactor_per_second_at_250_C": 18.9, "log10_rate_constant_per_second": {"r²SCAN+rVV10": [-32.3, -22.5, -15.8], "rev-vdW-DF2": [-24.7, -16.3, -10.7], "optB88-vdW": [-20.7, -13.1, -8.0], "spread": [11.6, 9.4, 7.8]}}}, "fastest_reaction_by_r²SCAN+rVV10_at_250_C": {"equation": "Ru(tmm)(CO)₃ → C₇H₅O₃Ru* + H*, by C–H scission", "doubts": ["Its top is the highest structure on the lowest way through all that DFT's search calculated, and may be no true saddle.", "Some of these results are doubtful; see the notes after them."], "sort": "scission of one of its C–H bonds", "lengths_at_its_top_Å": {"C–H, parting": 1.57}, "bader_charge_of_the_gas's_atoms_at_its_end_e": -1.74, "barrier_eV": {"r²SCAN+rVV10": 0.26, "rev-vdW-DF2": 0.26, "optB88-vdW": 0.31, "spread": "0.05 eV (19%)"}, "top_eV": {"r²SCAN+rVV10": -3.91, "rev-vdW-DF2": -3.27, "optB88-vdW": -2.89, "spread": "1.02 eV (26%)"}, "reaction_energy_eV": {"r²SCAN+rVV10": -4.55, "rev-vdW-DF2": -3.88, "optB88-vdW": -3.49, "spread": "1.06 eV (23%)"}, "vibrations": "calculated", "log10_prefactor_per_second_at_250_C": 13.1, "notes_on_the_results": {"doubts": ["An approximate top stands in for its transition state, so its rate is rough."]}}, "log10_rate_of_the_fastest_reaction_per_site_per_second": {"r²SCAN+rVV10": [4.2, 4.2, 4.1], "rev-vdW-DF2": [4.2, 4.2, 4.1], "optB88-vdW": [4.2, 4.2, 4.1], "spread": [0.0, 0.0, 0.0]}, "other_reactions": [{"equation": "Ru(tmm)(CO)₃ → Ru(tmm)(CO)₂* + CO*", "doubts": ["Some of these results are doubtful; see the notes after them."], "r²SCAN+rVV10": {"top_eV": -3.94, "reaction_energy_eV": -4.26}, "notes_on_the_results": {"doubts": ["At 250 °C its product mostly falls back.", "Its top has no imaginary vibration among the atoms that were moved, so it's very flat, or needs more of the face to move.", "Its reaction energy is that of a lower form of the product, to which no way was calculated."]}}], "notes_on_the_results": {"doubts": ["The bound molecule has a bond far longer than in the gas (Ru–C, by 61%), so it's only loosely called whole. Its binding, and the barriers that count from it, are those of a molecule that has already opened or partly come apart."]}}, "aminated cristobalite": {"cell": "1.63 nm², 120 atoms before the gas, 1×1 k-points and 540 eV", "whole_molecule": {"held_by": "no bond or hydrogen bond, going by distances", "shortest_distances_Å": {"its H to the face's O": 2.38}, "bader_charge_of_the_bound_molecule_e": -0.01, "binding_energy_eV": {"r²SCAN+rVV10": -0.57, "rev-vdW-DF2": -0.47, "optB88-vdW": -0.69, "HSE06-D3(BJ)": -0.61, "ωB97M-V": -0.6, "spread": "0.22 eV (39%)"}, "vibrations": "calculated", "desorption": {"log10_prefactor_per_second_at_250_C": 16.9, "log10_rate_constant_per_second": {"r²SCAN+rVV10": [11.4, 12.5, "at once"], "rev-vdW-DF2": [12.7, "at once", "at once"], "optB88-vdW": [10.1, 11.4, 12.3], "HSE06-D3(BJ)": [11.0, 12.1, 12.9], "ωB97M-V": [11.1, 12.3, 13.0], "spread": [2.6, null, null]}}}, "fastest_reaction_by_r²SCAN+rVV10_at_250_C": {"equation": "Ru(tmm)(CO)₃ → Ru(tmm)(CO)₂* + CO", "sort": "loss of its CO to the gas", "lengths_at_its_top_Å": {"Ru–C, parting": 2.6, "Ru–N, forming": 2.81}, "barrier_eV": {"r²SCAN+rVV10": 1.6, "rev-vdW-DF2": 1.57, "optB88-vdW": 1.48, "HSE06-D3(BJ)": 1.64, "ωB97M-V": 1.53, "spread": "0.16 eV (10%)"}, "top_eV": {"r²SCAN+rVV10": 1.03, "rev-vdW-DF2": 1.1, "optB88-vdW": 0.79, "HSE06-D3(BJ)": 1.03, "ωB97M-V": 0.93, "spread": "0.31 eV (30%)"}, "reaction_energy_with_the_by_product_in_the_gas_eV": {"r²SCAN+rVV10": 0.48, "rev-vdW-DF2": 0.53, "optB88-vdW": 0.31, "HSE06-D3(BJ)": 0.35, "ωB97M-V": 0.22, "spread": "0.31 eV (65%)"}, "desorption_barrier_of_the_by_product_eV": {"r²SCAN+rVV10": 0.16, "rev-vdW-DF2": 0.07, "optB88-vdW": 0.17, "HSE06-D3(BJ)": 0.11, "ωB97M-V": 0.17, "spread": "0.10 eV (62%)"}, "vibrations": "calculated", "log10_prefactor_per_second_at_250_C": 13.0, "notes_on_the_results": {"doubts": ["A path with a saddle 0.38 eV lower was passed over, for its poorer product or its other stages."]}}, "log10_rate_of_the_fastest_reaction_per_site_per_second": {"r²SCAN+rVV10": [-10.6, -10.5, -8.8], "rev-vdW-DF2": [-12.1, -11.2, -9.4], "optB88-vdW": [-8.9, -8.3, -6.9], "HSE06-D3(BJ)": [-10.7, -10.5, -8.8], "ωB97M-V": [-10.3, -9.6, -8.0], "spread": [3.2, 2.9, 2.5]}, "other_reactions": [{"equation": "N–H* + Ru(tmm)(CO)₃ → N–Ru(CO)₃(tmm·H)*", "doubts": ["Some of these results are doubtful; see the notes after them."], "r²SCAN+rVV10": {"top_eV": 0.54, "reaction_energy_eV": -0.37}, "notes_on_the_results": {"doubts": ["At 250 °C its product mostly falls back.", "A path with a saddle 0.17 eV lower was passed over, for its poorer product or its other stages.", "Its reaction energy is that of a lower form of the product, to which no way was calculated."]}}]}}, "co_reactant_on_the_clean_surface": {"Ru(0001)": {"cell": "1.01 nm², 64 atoms before the gas, 3×3 k-points and 510 eV", "doubts": ["Some of these results are doubtful; see the notes after them."], "whole_molecule": {"held_by": "2 bonds between its H and the face's Ru", "shortest_distances_Å": {"its H to the face's Ru": 1.7}, "its_most_stretched_bond": "H–H, by 28%", "bader_charge_of_the_bound_molecule_e": -0.07, "binding_energy_eV": {"r²SCAN+rVV10": -0.68, "rev-vdW-DF2": -0.51, "optB88-vdW": -0.43, "spread": "0.25 eV (37%)"}, "vibrations": "calculated", "desorption": {"log10_prefactor_per_second_at_250_C": 14.7, "log10_rate_constant_per_second": {"r²SCAN+rVV10": [7.1, 8.5, 9.5], "rev-vdW-DF2": [9.1, 10.2, 10.9], "optB88-vdW": [10.1, 11.0, 11.6], "spread": [3.0, 2.5, 2.1]}}}, "fastest_reaction_by_r²SCAN+rVV10_at_250_C": {"equation": "H₂ → H* + H*", "doubts": ["Some of these results are doubtful; see the notes after them."], "sort": "scission of its H–H bond", "lengths_at_its_top_Å": {"H–H, parting": 1.17}, "bader_charge_of_the_gas's_atoms_at_its_end_e": -0.56, "barrier_eV": {"r²SCAN+rVV10": 0.02, "rev-vdW-DF2": 0.03, "optB88-vdW": 0.04, "spread": "0.02 eV"}, "top_eV": {"r²SCAN+rVV10": -0.66, "rev-vdW-DF2": -0.48, "optB88-vdW": -0.38, "spread": "0.28 eV (42%)"}, "reaction_energy_eV": {"r²SCAN+rVV10": -1.38, "rev-vdW-DF2": -1.17, "optB88-vdW": -1.04, "spread": "0.34 eV (25%)"}, "vibrations": "calculated", "notes_on_the_results": {"doubts": ["By r²SCAN+rVV10 at 250 °C its H could return within a second, so its rate holds only if that H is carried off."]}}, "log10_rate_of_the_fastest_reaction_per_site_per_second": {"r²SCAN+rVV10": [6.3, 6.2, 6.2], "rev-vdW-DF2": [6.3, 6.2, 6.2], "optB88-vdW": [6.3, 6.2, 6.2], "spread": [0.0, 0.0, 0.0]}, "notes_on_the_results": {"doubts": ["The bound molecule has a bond far longer than in the gas (H–H, by 28%), so it's only loosely called whole."]}}}, "comparison": {"about": "These are calculated steps on ideal slabs, and no forecast of whether or where a film grows, even where the methods agree. A rule that we built on such steps called 22 of 50 published cases of selective deposition rightly (44%), where always saying “no selectivity” gets 25. What follows comes from the same states as the rates above. The precursor's uptake is how often an empty site gains it for at least a second. Where the bound molecule stays that long, every collision is assumed to count, less any that a calculated saddle before that state turns back. Otherwise it's the collisions times the chance of its likeliest reaction that leaves its central atom there. It has a range where a product can fall back or carry that atom off, or where the whole molecule, if it ignored its neighbours, would fill most sites but leaves within a second, as the further step that uses that state up takes a second or no time. Where r²SCAN+rVV10 has a by-product leave within that second, its calculated exit is the further step, and gives no range.", "log10_of_the_precursor's_uptake_on_Ru(0001)_over_that_on_aminated cristobalite": {"r²SCAN+rVV10": ["12.0 to 14.8", "10.6 to 14.7", "9.6 to 12.9"], "rev-vdW-DF2": ["13.2 to 16.4", "11.6 to 15.4", "10.5 to 13.5"], "optB88-vdW": ["9.7 to 13.2", "8.8 to 12.4", "8.1 to 11.1"], "spread": [3.5, 3.0, 2.4]}, "at_250_C": "By r²SCAN+rVV10, on Ru(0001) the precursor binds by 4.2 eV and stays, and is assumed to be taken up at every collision, which is an upper limit, as any barrier on its way in is left out. On Ru(0001) its bound state already has a bond far longer than in the gas, and so is partly reacted. On aminated cristobalite the precursor is taken up by reacting (Ru(tmm)(CO)₃ → Ru(tmm)(CO)₂* + CO), at under 10^-10 s⁻¹, or at about 10^-6 s⁻¹ if the product of another path (N–H* + Ru(tmm)(CO)₃ → N–Ru(CO)₃(tmm·H)*), which can fall back, is used up at once. On aminated cristobalite that reaction may have an easier way than the one that is given, so the rate may be too low. Its calculated uptake is at least tenfold faster on Ru(0001) by all 3 methods."}}